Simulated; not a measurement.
{"formula": "Sc5Ge3", "space_group": "P6_3/mcm", "property": "relaxed structure and ground state", "method": {"name": "r²SCAN", "program": "dft", "in_general": "The crystal is relaxed with density functional theory in a plane-wave PAW code, using r²SCAN, a meta-GGA functional, with spin. DFT starts from a learned potential's guess (PET-MAD or PET-OMat) where that lies near the starting structure, and from the starting structure too where the guess goes far. A few collinear magnetic orders are tried wherever a moment survives, and the relaxation keeps the starting symmetry unless such an order lowers it. All this is at 0 K, for perfectly ordered crystals, without zero-point energy, spin–orbit coupling, a Hubbard U or long-range dispersion forces."}, "values": {"volume_Å3_per_atom": 20.12, "density_g_per_cm3": 4.57, "formation_energy_eV_per_atom": -0.919, "cohesive_energy_eV_per_atom": 4.89, "band_gap_eV": 0.0, "magnetic_order": "none"}, "structure": {"cell": {"a": 7.936, "c": 5.902}, "sites": [["Sc", "4d", "1/3", "2/3", 0], ["Sc", "6g", 0.2412, 0, 0.25], ["Ge", "6g", 0.607, 0, 0.25]], "relaxed_in": "r²SCAN", "starting_structure": "a calculated one from the Materials Project", "before_relaxation": {"space_group": "P6_3/mcm", "cell": {"a": 7.943, "c": 5.912}, "sites": [["Sc", "4d", "1/3", "2/3", 0], ["Sc", "6g", 0.2408, 0, 0.25], ["Ge", "6g", 0.6067, 0, 0.25]]}}, "notes_on_the_results": {"notes": ["Relaxed Sc₅Ge₃: space group P6_3/mcm, 16 atoms in the primitive cell, 20.12 Å³ per atom, 4.57 g/cm³", "Neighbours: Sc1 has 6 Ge at 2.85 Å and 8 Sc (2 at 2.95 and 6 at 3.41 Å). Sc2 has 5 Ge (2 at 2.72, 1 at 2.90 and 2 at 3.19 Å) and 10 Sc (2 at 3.32, 4 at 3.41 and 4 at 3.52 Å). Ge has 9 Sc at 2.72 to 3.19 Å. The shortest Ge–Ge distance is 3.40 Å.", "Formation energy: −0.919 eV per atom, from hcp Sc (space group P6_3/mmc, ferromagnetic in r²SCAN, unlike the real metal; the moments lower it by about 40 meV per atom) and Ge (space group Fd-3m).", "Magnetism: no moments. No lower state came from starting with parallel or opposed spins.", "Band gap (r²SCAN): none, so it is a metal. The density of states at the Fermi level, averaged over about 0.1 eV, is 0.55 per eV per atom."]}, "run_times": {"this_calculation": ["r²SCAN single point, 8 runs (16 atoms): from 24 s (6×6×6 k-mesh, light settings) to 61 s (150 k-points, spin-polarised, light settings) on 4 vCPUs, summing to 5.3 min.", "r²SCAN single point, 4 runs: from 6 s (16 atoms, 150 k-points, light settings) to 38 s (32 atoms, 108 k-points, spin-polarised, light settings) on 16 vCPUs, summing to 79 s.", "r²SCAN single point (16 atoms, 150 k-points, spin-polarised, light settings): 3 s on one H100 GPU.", "r²SCAN relaxation (16 atoms, 175 k-points, 5 steps): 30 s on 4 vCPUs (Intel Xeon Platinum 8259CL).", "r²SCAN single point with band energies (16 atoms, 175 k-points, bands at 92 k-points): 54 s on 4 vCPUs (Intel Xeon Platinum 8259CL).", "Together these used 48 vCPU-minutes and 3 s of an H100."]}}